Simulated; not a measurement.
{"formula": "TmAs", "space_group": "Fm-3m", "property": "relaxed structure and ground state", "method": {"name": "RPBE", "program": "our DFT code", "in_general": "The crystal is relaxed with density functional theory in our DFT code, a plane-wave PAW code, using RPBE, a GGA functional, with spin. DFT starts from a learned potential's guess (PET-MAD or PET-OMat) where that lies near the starting structure, and from the starting structure too where the guess goes far. A few collinear magnetic orders are tried wherever a moment survives, and the relaxation keeps the starting symmetry unless such an order lowers it. All this is at 0 K, for perfectly ordered crystals, without zero-point energy, spin–orbit coupling, a Hubbard U or long-range dispersion forces.", "caveats": ["Holding 4f in the core can leave false steps in formation energy against La and Lu, which keep it in the valence. We haven't measured them in RPBE. A frozen 4f shell overstates the lanthanides' contraction. In our r²SCAN tests against measured cells, insulators' volumes were typically 2% too large with Pr or Nd and 1 to 2% too small with Dy to Tm, against 0.5% too large with Y, La or Lu.", "Our PAW files hold the 4f electrons of Tm in the core, as those of a trivalent ion, so its 4f moments and levels are left out unless a method treats that shell by name."]}, "notes": ["Tm is calculated as trivalent, with its 4f electrons held in the core, so their moment and levels are left out. Its PAW file is pslibrary's, regenerated by Quantum ESPRESSO 7.5's atomic code with an added f projector that was set by agreement with VASP.", "Holding 4f in the core can leave false steps in formation energy against La and Lu, which keep it in the valence. We haven't measured them in RPBE. A frozen 4f shell overstates the lanthanides' contraction. In our r²SCAN tests against measured cells, insulators' volumes were typically 2% too large with Pr or Nd and 1 to 2% too small with Dy to Tm, against 0.5% too large with Y, La or Lu."], "values": {"volume_Å3_per_atom": 24.31, "density_g_per_cm3": 8.33, "formation_energy_eV_per_atom": -1.448, "band_gap_eV": 0.0, "magnetic_order_without_4f_moments": "none"}, "structure": {"cell": {"a": 5.794}, "sites": [["Tm", "4a", 0, 0, 0], ["As", "4b", 0.5, 0.5, 0.5]], "relaxed_in": "RPBE", "starting_structure": "a measured one from the Crystallography Open Database", "before_relaxation": {"space_group": "Fm-3m", "cell": {"a": 5.711}, "sites": [["Tm", "4a", 0, 0, 0], ["As", "4b", 0.5, 0.5, 0.5]]}}, "measured": ["Measured at an unlisted temperature: a = 5.711 Å (Wyckoff, Crystal Structures, volume 1, 1963; COD 9008750). The relaxed volume is 4.4% larger."], "notes_on_the_results": {"notes": ["Relaxed TmAs: space group Fm-3m, 2 atoms in the primitive cell, 24.31 Å³ per atom, 8.33 g/cm³", "Neighbours: Tm has 6 As at 2.90 Å [TmAs₆ octahedron]. As has 6 Tm at 2.90 Å.", "Formation energy: −1.448 eV per atom, from hcp Tm (space group P6_3/mmc) and grey As (space group R-3m).", "Magnetism: no moments. No lower state came from starting with parallel spins. Tm's 4f moment is left out, since its 4f electrons are held in the core.", "Band gap (RPBE): none, so it is a metal. Its electrons could fill whole bands, but these overlap the next by at least 0.83 eV. The density of states at the Fermi level, averaged over about 0.1 eV, is 0.10 per eV per atom."]}, "run_times": {"this_calculation": ["Our DFT code, RPBE single point, 4 runs (2 atoms): from 1 s (6×6×6 k-mesh, spin-polarised) to 5 s (10×10×10 k-mesh, spin-polarised, light settings) on 4 vCPUs, summing to 10 s.", "Our DFT code, RPBE relaxation, 2 runs (2 atoms): 5 s (16×16×16 k-mesh, 4 steps) and 6 s (2,000 k-points, 7 steps) on 4 vCPUs (AMD EPYC).", "Our DFT code, RPBE single point with band energies (2 atoms, 1,024 k-points, bands at 145 k-points): 2 s on 4 vCPUs (AMD EPYC).", "Together these used 92 vCPU-seconds."]}}